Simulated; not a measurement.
{"formula": "RuP2", "space_group": "Pnnm", "property": "the gap in a hybrid made for molecules, with unscreened exchange at long range", "method": {"name": "a long-range corrected hybrid, starting from the crystal as relaxed in r²SCAN", "program": "dft", "settings": {"hybrid": "CAM-B3LYP"}, "run_in": "CAM-B3LYP", "as_run": ["The DFT code calculated the crystal as relaxed in r²SCAN, with no atom moved, in CAM-B3LYP, which has 19% exact exchange at short range and 65% at long range, with parameters fitted to molecules."], "in_general": "CAM-B3LYP (Yanai et al., 2004) and LC-ωPBE (Vydrov and Scuseria, 2006) lack a crystal's screening. Spin–orbit coupling and zero-point motion are left out. Allowing for those, in our tests CAM-B3LYP's gaps were 1 to 3 eV too wide in semiconductors and main-group oxides, and LC-ωPBE's 4 to 5, reaching 5 and 7 with partly filled d shells. CAM-B3LYP was within about 1 eV in alkali halides and alkaline-earth fluorides. The DFT code gives the levels and the moments. Our own scripts find the band edges, taking levels between the k-mesh's points from a like hybrid of shorter range."}, "notes": ["The DFT code calculated the crystal as relaxed in r²SCAN, with no atom moved, in CAM-B3LYP, which has 19% exact exchange at short range and 65% at long range, with parameters fitted to molecules."], "structure": {"cell": {"a": 5.116, "b": 5.902, "c": 2.896}, "sites": [["Ru", "2a", 0, 0, 0], ["P", "4g", 0.1628, 0.3736, 0]], "relaxed_in": "r²SCAN", "starting_structure": "a measured one from the Crystallography Open Database"}, "values": {"band_gap_by_CAM-B3LYP_in_eV": 3.53}, "notes_on_the_results": {"notes": ["Band gap (CAM-B3LYP): 3.53 eV, indirect, from a point near k = (0.49, 0.5, 0.14) to a point near k = (0, 0, 0.2). The least direct gap is 4.43 eV, at a point near k = (0, 0.27, 0.24). r²SCAN's own gap is 0.62 eV, and its least direct gap is 1.12 eV. Here k is in the reciprocal axes of the conventional cell."]}, "run_times": {"this_calculation": ["CAM-B3LYP single point (6 atoms, 250 k-points): 18 s on 16 vCPUs (Intel Xeon).", "The DFT code, double-range-separated hybrid single point with band energies (6 atoms, 250 k-points, bands at 7 k-points): 68 s on 16 vCPUs (Intel Xeon).", "Together these used 23 vCPU-minutes."]}}